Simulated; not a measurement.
{"formula": "Rb2YScTe4", "space_group": "P2/m", "property": "point defect", "of": {"defect": "Mg on Y's site"}, "method": {"name": "r²SCAN+rVV10 supercell at one k-point, searched from several starting structures in PBEsol, corrected for its size, and set against HSE06's band edges", "program": "VASP 6.6.1, with our DFT code for the band edges and the permittivity, and pydefect 0.10.1 for the correction", "known_error": "Twenty-four acceptors' levels were 0.26 eV from measured ones on average, and mostly too deep, and localised holes were up to 0.8 eV too deep; formation energies were 0.5 eV off for Schottky and Frenkel pairs, nearly all in halides, and a like calculation of neutral oxygen vacancies was 0.8 eV off."}, "notes": ["Charges from +1 to −1 were calculated, in a supercell of 48 atoms whose images lie 9.8 Å apart. There, at one mean-value k-point, away from Γ, VASP relaxed eight defect structures with PBEsol, and then, with r²SCAN+rVV10, the best at each charge that the defect held. A relaxation stops, often at its first step in the second functional, once it is predicted to gain under 4 meV more in the first or 8 meV in the second, and that gain is counted. One that runs out of steps may have up to 50 meV left. The size correction (after Kumagai and Oba) uses a static permittivity of 7.7 to 15.2 by axis.", "Only the nearest neighbours are listed, so longer bonds may be left out.", "The remaining notes are on the crystal's structure and ground state.", "The gap in r²SCAN+rVV10 is typically 20 to 30% too narrow, by our tests.", "With spin–orbit coupling a gap in r²SCAN+rVV10 is usually too narrow, so it needn't be nearer the real one than the gap without."], "caution": "Some of these results are doubtful; see the notes after them.", "structure": {"cell": {"a": 7.622, "b": 4.396, "c": 8.789, "beta": 106.77}, "sites": [["Rb", "1a", 0, 0, 0], ["Rb", "1e", 0.5, 0.5, 0], ["Y", "1f", 0, 0.5, 0.5], ["Sc", "1g", 0.5, 0, 0.5], ["Te", "2m", 0.2433, 0, 0.6993], ["Te", "2n", 0.2786, 0.5, 0.306]], "relaxed_in": "r²SCAN+rVV10", "starting_structure": "a calculated one from the Alexandria database"}, "values": {"host_band_gap_eV": 1.76, "stable_charges": [0, -1], "further_charges_may_be_stable": true, "transition_levels": [{"charges": "0/-1", "above_valence_band_eV": 0.15, "below_conduction_band_eV": 1.61, "kind": "hole localised at the defect"}], "formation_energy_with_fermi_level_at_valence_band_top_eV": {"0": 0.9, "-1": 1.05}, "formation_energy_with_fermi_level_in_mid_gap_eV": 0.17, "growth_for_these_energies": {"favours_the_defect": "most", "chemical_potentials_from_elements_at_0_K_eV": {"Mg": -2.07, "Y": -4.43}, "in_equilibrium_with": ["the phases into which the crystal would decompose, in its place", "solid RbYTe₂ (structure by analogy)", "solid Rb₂Te₃ from the Materials Project", "solid Rb₂Te₅ from the Materials Project", "solid Rb₂Mg₃Te₄ (structure by analogy)"]}, "unpaired_electrons": {"0": 1, "-1": 0}}, "ground_state": {"method": "r²SCAN+rVV10", "program": "our DFT code", "energy_above_hull_meV_per_atom": 8, "magnetic_order": "none"}, "notes_on_the_results": {"notes": ["Aligned by the mean electrostatic potential, HSE06's valence-band top lies 0.20 eV below r²SCAN+rVV10's, and its conduction-band bottom 0.25 eV above r²SCAN+rVV10's, whose gap is 1.31 eV with the supercell's settings. These values leave out spin–orbit coupling, which narrows the ground state's gap by 0.29 eV. Unless it is said below, a deep level stays put while those edges move, so its depth changes by that edge's shift.", "At the level (0/−1) the hole is localised on a pair of Te that were 4.10 Å apart. Its energy is taken from the orbital that it empties, in the distorted cell with that orbital filled, since r²SCAN would spread it out, and moves with the valence-band top from r²SCAN to HSE06. It isn't known whether the defect can turn positive, since no starting structure put a second hole into the first one's distortion.", "At a charge of −1, it has 6 Te at 3.01 to 3.05 Å, where Y had 6 Te at 3.08 Å. At a charge of 0 the defect has the localised hole. It is shared by two Te, which close from 4.10 to 3.56 Å and hold 36% and 32% of its orbital.", "These energies put the crystal 8 meV per atom above its competing phases of other formulas, which is within the functional's error, so it is taken as level with them, which narrows the chemical potentials' range or fixes them.", "These further numbers aren't settled. The distortion that traps the hole costs 0.56 eV, so that its light would peak at 1.06 eV.", "With the Fermi level less than 0.71 eV below the conduction-band bottom its energy is below zero, so it would form until it had pushed the Fermi level back."]}, "run_times": {"this_property": ["Our DFT code, r²SCAN single point, 2 runs (8 atoms): 12 s (36 k-points) and 16 s (140 k-points) on 4 vCPUs (Intel Xeon).", "Our DFT code, r²SCAN single point with band energies (8 atoms, 36 k-points, bands at 96 k-points): 5 s on 16 vCPUs (AMD EPYC).", "Our DFT code, r²SCAN single point with band energies, 2 runs (8 atoms): 12 s (36 k-points, bands at 21 k-points) and 15 s (72 k-points, bands at 4 k-points) on 4 vCPUs (Intel Xeon).", "Our DFT code, HSE06 single point with band energies (8 atoms, 48 k-points, bands at 2 k-points): 2.4 min on 16 vCPUs (Intel Xeon).", "Our DFT code, r²SCAN DFPT Γ-point phonons, permittivity and Born charges with their ground state (8 atoms, 80 k-points, further k-points of its own for the field's response): 43 s on 16 vCPUs (AMD EPYC).", "pydefect, finite-size charge corrections, 10 runs: 2 to 5 s each on 4 vCPUs (AMD EPYC), summing to 29 s.", "Its runs, timed or not, include those on the perfect crystal, and any on an element, but not those behind its hull of competing phases."]}}